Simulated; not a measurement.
{"formula": "Rb2TiVS4", "space_group": "Fddd", "property": "magnetic ground state among collinear orders", "method": {"name": "r²SCAN+rVV10", "program": "dft", "known_error": "On insulators without a U in our tests, it told rightly whether a magnet has a net moment or is an antiferromagnet in 124 of 135, missed measured ordered moments by 0.4 μB on average, and gave an order to 9 of 22 that really have none. Its competing phases and elements may have used any of our builds. Put on one zero, their energies agreed within 0.13 meV per atom in nine of ten, but about one magnetic run in fifty ended in another state."}, "notes": ["The moments are spins alone, and a site's is that within a sphere whose radius is about 0.4 of its atom's shortest bond.", "Without a U, the gap in r²SCAN+rVV10 of a compound with moments on an open d shell can be several times too narrow."], "caution": "Some of these results are doubtful; see the notes after them.", "values": {"magnetic_order": "ferromagnetic", "kind_of_order_is_decided_in_this_method": false, "net_moment_μB_per_formula_unit": 3.0, "magnetisation_T": 0.15, "site_moments_μB": {"Ti": 0.57, "V": 1.78, "S": -0.04}, "list_of_orders": [{"order": "parallel spins", "energy_meV_per_magnetic_atom": 0}, {"order": "spins opposed in none of the V–V pairs at 5.86 Å, all of the Ti–V pairs at 6.62 Å, half of the Ti–Ti pairs at 6.85 Å and half of the V–V pairs at 6.85 Å", "energy_meV_per_magnetic_atom": 0.2}, {"order": "spins opposed in none of the V–V pairs at 5.86 Å, none of the Ti–V pairs at 6.62 Å, half of the Ti–Ti pairs at 6.85 Å and half of the V–V pairs at 6.85 Å", "energy_meV_per_magnetic_atom": 0.4}]}, "structure": {"origin_choice": 2, "cell": {"a": 5.863, "b": 13.231, "c": 23.28}, "sites": [["Rb", "16g", 0.125, 0.125, 0.4484], ["Ti", "8a", 0.125, 0.125, 0.125], ["V", "8b", 0.125, 0.125, 0.625], ["S", "32h", 0.125, 0.2779, 0.9275]], "relaxed_in": "r²SCAN+rVV10", "starting_structure": "a calculated one from the Alexandria database"}, "ground_state": {"method": "r²SCAN+rVV10", "program": "dft", "energy_above_hull_meV_per_atom": 90}, "notes_on_the_results": {"notes": ["By their coarse meshes of k-points, the list's energies can be several meV off.", "The lowest orders that were compared lie within 1 meV per magnetic atom of each other, so in this method the crystal would order only below about 10 K, if at all, unless other pairs of spins couple more strongly.", "The magnetic order is undecided, since the lowest states are too close to rank with confidence. One of them has opposed spins and no net moment, and the values are for another.", "This is the lowest state found from 11 collinear starts. The list's distances and energies, per Ti or V atom, are from rougher runs with fewer k-points, on the structure relaxed from parallel spins. With the full k-points, and relaxed only where that promised a gain, the best other state lies 0.2 meV per Ti or V atom higher. The gap depends on the order: in r²SCAN+rVV10 and on the same k-points, another state, with opposed spins and no net moment, has a gap that is 0.07 eV wider. The list leaves out further states, from +0.9 up."]}}